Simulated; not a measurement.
{"formula": "Sc4NiRu2In", "space_group": "R-3m", "property": "relaxed structure and formation energy", "method": {"name": "r²SCAN", "program": "dft", "known_error": "On alloys and other crystals with few anions or none in our tests, it missed measured formation enthalpies by 0.05 eV per atom and volumes by 1.5% on average. Its competing phases and elements may have used any of our builds. Put on one zero, their energies agreed within 0.13 meV per atom in nine of ten, but about one magnetic run in fifty ended in another state."}, "notes": ["A learned potential took the relaxation's first steps, and DFT finished it. No distortion of lower symmetry was looked for, except any that an order of spins or orbitals brings, so the crystal may be unstable against one.", "The hull is built from a list of measured and predicted phases of these elements, in the same method. Most of those were relaxed by a learned potential and then loosely by DFT, which in a few left the potential's cell as it was.", "In our tests the cohesive energies of 22 transition metals missed by 0.4 eV per atom on average, and a compound carries its elements' errors in proportion.", "The states at the Fermi level are averaged over about 0.1 eV.", "A label such as Sc1 counts that element's sites, in the structure's order.", "Our list of phases has no other structure of this formula, so none was compared."], "values": {"formation_energy_eV_per_atom": -0.537, "energy_above_hull_meV_per_atom": 82, "cohesive_energy_eV_per_atom": 5.01, "band_gap_eV": 0.0, "states_at_fermi_level_per_eV_per_atom": 0.39, "unenhanced_sommerfeld_coefficient_mJ_per_K2_per_mol_of_atoms": 0.93, "density_g_per_cm3": 6.6, "volume_Å3_per_atom": 17.47, "magnetic_order": "none", "dimensions_of_bonding": 3, "is_polar": false, "nearest_neighbours_Å": {"Sc–Ni": 2.66, "Sc–Ru": 2.73, "Sc–In": 2.89}, "neighbours": {"Sc1": "1 Ni at 2.66 Å, 4 Ru (3 at 2.77 and 1 at 3.01 Å), 3 In at 2.89 Å and 6 Sc (3 at 3.24 and 3 at 3.49 Å)", "Sc2": "4 Ru (1 at 2.73 and 3 at 2.88 Å), 3 Ni at 2.79 Å, 1 In at 2.97 Å and 6 Sc (3 at 3.13 and 3 at 3.24 Å)", "Ni": "8 Sc (2 at 2.66 and 6 at 2.79 Å) [cube]", "Ru": "8 Sc at 2.73 to 3.01 Å, 3 In at 3.26 Å and 3 Ni at 3.27 Å", "In": "8 Sc (6 at 2.89 and 2 at 2.97 Å) and 6 Ru at 3.26 Å"}, "lowest_mixture_of_other_formulas": [{"formula": "Sc2RuIn", "space_group": "P4/mmm", "share_of_atoms": 0.5, "formation_energy_eV_per_atom": -0.655}, {"formula": "Sc2NiRu", "space_group": "P4/mmm", "share_of_atoms": 0.5, "formation_energy_eV_per_atom": -0.584, "structure_is_from": "OQMD"}], "energy_above_that_mixture_meV_per_atom": 82}, "structure": {"cell": {"a": 4.615, "c": 22.728}, "sites": [["Sc", "6c", 0, 0, 0.117], ["Sc", "6c", 0, 0, 0.3695], ["Ni", "3a", 0, 0, 0], ["Ru", "6c", 0, 0, 0.2496], ["In", "3b", 0, 0, 0.5]], "relaxed_in": "r²SCAN", "before_relaxation": {"source": "a calculated one from the Alexandria database", "space_group": "R-3m", "cell": {"a": 4.649, "c": 22.824}, "sites": [["Sc", "6c", 0, 0, 0.117], ["Sc", "6c", 0, 0, 0.3693], ["Ni", "3a", 0, 0, 0], ["Ru", "6c", 0, 0, 0.2494], ["In", "3b", 0, 0, 0.5]]}}, "notes_on_the_results": {"notes": ["The formation energy is relative to hcp Sc (ferromagnetic in r²SCAN, unlike the real metal; the moments lower that metal by about 40 meV per Sc atom), ferromagnetic fcc Ni, hcp Ru and tetragonal In.", "No lower state came from starting with parallel or opposed spins."]}, "run_times": {"relaxation_and_ground_state": ["The learned potential PET-OMat, first guess at the structure, which DFT may not use (8 atoms): 9 s on 4 vCPUs (Intel Xeon).", "r²SCAN single point, 7 runs: from 5 s (8 atoms, 256 k-points, light settings) to 27 s (16 atoms, 128 k-points, spin-polarised, light settings) on 4 vCPUs, summing to 80 s.", "r²SCAN single point, 2 runs (16 atoms, 128 k-points, spin-polarised, light settings): 15 to 23 s each on 16 vCPUs.", "r²SCAN relaxation (8 atoms, 256 k-points, 4 steps): 9 s on 4 vCPUs (AMD EPYC).", "r²SCAN single point with band energies (8 atoms, 392 k-points, bands at 154 k-points): 23 s on 4 vCPUs (Intel Xeon).", "Together these used 18 vCPU-minutes."]}}